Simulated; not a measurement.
{"formula": "Cs7Fe4Te8", "space_group": "Cc", "property": "magnetic ordering temperature, exchange couplings and magnons", "method": {"name": "r²SCAN linear response, with a classical Monte Carlo", "program": "The DFT code and UppASD 6.0.2"}, "notes": ["These values belong to the calculated collinear order, which may well not be the real one, and another order would have others.", "The spins are turned slightly, with all the electrons free to relax, and the energy is mapped on E = −Σ J e·e over pairs of unit vectors, so a positive J favours parallel spins.", "The model leaves out anisotropy, which can hold a collinear order against a small gain.", "The Curie–Weiss temperature is much rougher than an ordering temperature, and can have the wrong sign where couplings compete.", "A coupling's neighbours are the number of such pairs that an atom of its first site has, on average.", "An element's sites are numbered as they come in the structure.", "The values leave out spin–orbit coupling.", "The remaining notes are on the crystal's structure and ground state.", "r²SCAN's large moments can open a gap in a chalcogenide or pnictide of Fe, Co or Ni that is really a metal, as FeSe is, though a real gap may also be over twice as wide.", "r²SCAN+rVV10 can choose the wrong magnetic order, or give one to a crystal that really has none."], "caution": "Some of these results are doubtful; see the notes after them.", "values": {"neel_temperature_K": null, "mean_field_temperature_K": null, "curie_weiss_temperature_K": 284, "model_keeps_the_order": false, "magnon_bandwidth_meV": null, "mean_spins_with_what_they_induce_μB": {"Fe3": 3.73, "Fe1": 4.2, "Fe4": 3.73, "Fe2": 3.72}, "chief_couplings": [{"pair": "Fe4–Fe2", "distance_Å": 2.59, "neighbours": 1, "spins": "parallel", "J_meV": 149.8}, {"pair": "Fe3–Fe4", "distance_Å": 2.6, "neighbours": 1, "spins": "parallel", "J_meV": 149.4}, {"pair": "Fe3–Fe2", "distance_Å": 2.6, "neighbours": 1, "spins": "parallel", "J_meV": 146.5}, {"pair": "Fe1–Fe4", "distance_Å": 2.93, "neighbours": 1, "spins": "opposed", "J_meV": -82.4}, {"pair": "Fe1–Fe2", "distance_Å": 2.94, "neighbours": 1, "spins": "opposed", "J_meV": -82.0}, {"pair": "Fe1–Fe2", "distance_Å": 9.63, "neighbours": 1, "spins": "opposed", "J_meV": -1.3}, {"pair": "Fe3–Fe1", "distance_Å": 2.94, "neighbours": 1, "spins": "opposed", "J_meV": -83.8}, {"pair": "Fe4–Fe4", "distance_Å": 9.4, "neighbours": 2, "spins": "opposed", "J_meV": -0.7}]}, "structure": {"cell": {"a": 20.54, "b": 9.295, "c": 18.146, "beta": 117.91}, "sites": [["Cs", "4a", 0, 0.2326, 0], ["Cs", "4a", 0.0026, 0.2514, 0.2529], ["Cs", "4a", 0.0202, 0.2497, 0.5272], ["Cs", "4a", 0.021, 0.2546, 0.7795], ["Cs", "4a", 0.265, 0.2594, 0.6402], ["Cs", "4a", 0.2663, 0.2469, 0.8815], ["Cs", "4a", 0.2687, 0.2339, 0.4095], ["Fe", "4a", 0.2037, 0.3523, 0.1709], ["Fe", "4a", 0.2153, 0.1307, 0.0624], ["Fe", "4a", 0.3163, 0.3297, 0.1145], ["Fe", "4a", 0.318, 0.1314, 0.2162], ["Te", "4a", 0.1259, 0.03, 0.4387], ["Te", "4a", 0.1269, 0.4931, 0.712], ["Te", "4a", 0.1766, 0.402, 0.018], ["Te", "4a", 0.1794, 0.0825, 0.1838], ["Te", "4a", 0.3425, 0.4031, 0.2678], ["Te", "4a", 0.3534, 0.0625, 0.0958], ["Te", "4a", 0.3963, 0.4969, 0.074], ["Te", "4a", 0.402, 0.0271, 0.8433]], "relaxed_in": "r²SCAN+rVV10", "starting_structure": "a measured one from the Crystallography Open Database"}, "ground_state": {"method": "r²SCAN+rVV10", "program": "dft", "energy_above_hull_meV_per_atom": 0, "magnetic_order": "antiferromagnetic", "kind_of_order_is_decided_in_this_method": null}, "notes_on_the_results": {"notes": ["In this calculation it is an insulator. The moments on Te6 (0.33 μB), Te7 (0.13 μB), Te2 (0.28 μB), Te8 (0.13 μB) and Te1 (0.13 μB) count as induced, and not as spins. Induced moments are by Hirshfeld's partitioning.", "All of one atom's couplings add up to: Fe3 +379, Fe1 +250, Fe4 +383, Fe2 +379 meV. In such a sum each counts as positive where it favours this order. The model fades them out between 7 and 14 Å, and each sum is of the faded ones, though the chief couplings are given whole. In the model, parallel spins lie 127 meV per spin above this order, with the structure held.", "Cooled in UppASD, the model ends in a spiral or canted state, 0.24 meV per spin below this order. That gain is 0.1% of the cooled state's energy. In that state the Fe1–Fe2 pairs at 7.53 Å that are opposed in this order have a mean cosine of +0.94, and the Fe1–Fe4 pairs at 7.54 Å that are opposed in this order have a mean cosine of +0.94.", "In a classical Monte Carlo (UppASD) it is disordered even at a twenty-fifth of the 1380 K of mean field, so no ordering temperature or magnons are given. Its couplings of over a twentieth of the strongest join the spins only into small groups.", "The response is on a k-mesh of 24 points, with a smearing of 0.05 eV.", "With the same couplings, quantum spins that all had one S would have mean-field and Curie–Weiss temperatures (S + 1)/S times as large as these classical ones. But the model's moments differ in size, and if the real spins do too, no such factor holds.", "For Cr, Mn, Fe and Ni, r²SCAN's couplings are usually too strong (judging by Alaei et al., arXiv:2504.15764). Classical spins order too low, which partly hides that in the temperature.", "The remaining notes are on the crystal's structure and ground state.", "Whether the kind of order is decided isn't given, since it didn't pass our checks.", "The crystal's relaxation began in space group C2/c with 38 atoms in the primitive cell, and didn't keep that symmetry."]}, "run_times": {"this_property": ["r²SCAN single point (38 atoms, 12 k-points, spin-polarised, light settings): 56 s on 16 vCPUs (Intel Xeon).", "r²SCAN single point with exchange couplings (38 atoms, 24 k-points, spin-polarised): 8.6 min on 60 vCPUs (Intel Xeon).", "UppASD, classical Heisenberg Monte Carlo temperature scan with the model's ground state (8 spins and 240 couplings per cell, supercells of some thousands of spins): 49 s on 2 vCPUs (AMD EPYC).", "Together these used 8.8 vCPU-hours."]}}